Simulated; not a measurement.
{"formula": "Ba2CuTaS5", "space_group": "Cmc2_1", "property": "Bader charges", "method": {"name": "r²SCAN, with Bader's analysis of the density", "program": "our DFT code", "known_error": "In our tests on over 100 crystals, our DFT code's and VASP's mean charges of an element differed by 0.01 e in the median, and by about 0.3 e at most, in perchlorates, where our DFT code's match a calculation with all the electrons."}, "notes": ["Sites are numbered by element in the order of the structure's list, and are given only where an element's atoms differ by 0.05 e or more.", "A Bader charge is not an oxidation state: in a salt it's usually smaller, and in an alloy it also counts how the atoms share the space.", "Our own script averages the atoms' charges, and gives any maximum of the density on a bond between two like atoms of a non-metal or metalloid to those atoms.", "Electrons between the atoms, as in an electride, count as an atom's unless the density has a maximum there.", "The values leave out spin–orbit coupling.", "The remaining notes are on the crystal's structure and ground state.", "r²SCAN puts Cu's and Ag's filled d levels too high, so such a compound's gap is typically 0.6 to 1.1 eV too narrow, and can close."], "values": {"mean_charges_e": {"Ba": 1.47, "Cu": 0.53, "Ta": 2.15, "S": -1.12}, "charges_of_unlike_sites_e": {"S1": -0.93, "S2": -1.14, "S3": -1.12, "S4": -1.22, "S5": -1.21}, "mean_basin_volumes_Å3": {"Ba": 25.6, "Cu": 13.2, "Ta": 12.7, "S": 27.8}}, "structure": {"cell": {"a": 3.854, "b": 17.983, "c": 12.485}, "sites": [["Ba", "4a", 0, 0.1138, 0], ["Ba", "4a", 0, 0.1227, 0.3754], ["Cu", "4a", 0, 0.4208, 0.2488], ["Ta", "4a", 0, 0.1986, 0.677], ["S", "4a", 0, 0.0684, 0.6463], ["S", "4a", 0, 0.2896, 0.0452], ["S", "4a", 0, 0.3004, 0.3135], ["S", "4a", 0, 0.3358, 0.6838], ["S", "4a", 0, 0.4946, 0.3962]], "relaxed_in": "r²SCAN", "starting_structure": "a calculated one from the Alexandria database"}, "ground_state": {"method": "r²SCAN", "program": "our DFT code", "energy_above_hull_meV_per_atom": 82, "magnetic_order": "none"}, "run_times": {"this_property": ["Our DFT code, r²SCAN single point with Bader charges (18 atoms, 240 k-points): 35 s on 16 vCPUs (AMD EPYC)."]}}